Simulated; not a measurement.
{"series": "the reactions of one O vacancy (at O224, a vacancy of O) in a stack of Si₄O₅N₂ on Si(001), by the reagent", "what_changes": "the reagent", "about": "These values are gathered from the members' own records, and the series may have further members that aren't given here. A pair of members is compared in the methods that have both. The methods disagree on it if two put it in opposite orders, each by more than any stated margin, and it's otherwise too close to tell if one is within that margin. Signs are counted likewise. A percentage is null where the mean size is within the margin. Agreement between methods doesn't show that they're right.", "quantities": [{"quantity": "the barrier from the start, in eV", "methods_and_checks": [{"for": ["H that leaves"], "about": "Plane-wave PAW DFT, with waves that fade out about a cutoff of 510 eV and end at 561, the one k-point (¼, ¼, ¼) and 0.01 eV of Gaussian smearing. A learned potential proposed each route, and r²SCAN and HSE06 each relaxed its ends and its elastic band, unless a member's note says otherwise. The other hybrids are single points on HSE06's path, and the other functionals on r²SCAN's. Each member has its own lowest route, so the partner atoms can differ, as well as what the series changes. A route has a start and an end. Each is this route's own local minimum, with the reactants or the products side by side, and their lowest form can lie well under it. Against 10 measured activation energies of H₂'s reaction with dangling bonds and of the H's loss, with zero-point terms, HSE06 was 0.35 eV off on average (16% of their size). That missed our marks, but beat predicting no change between like cases. The others' mean misses were: HISS 0.36 eV (17%), r²SCAN 0.39 eV (18%). At the Si and Ge of a channel, its barriers counted from H₂ in the gas were on average 0.33 eV too low (21%), and its energies to free an H atom 0.48 eV too high (18%). Some of the measured barriers count from H₂ dissolved in the oxide, which could move that first error by 0.1 eV (6%) either way. Those are all in Si, SiGe, SiC or SiO₂, and no other material's, passivant's or step's energy was checked."}, {"for": ["HCl", "HF", "H₂", "H₂O", "H₂S", "NH₃"], "about": "Plane-wave PAW DFT, with waves that fade out about a cutoff of 510 eV and end at 561, the one k-point (¼, ¼, ¼) and 0.01 eV of Gaussian smearing. A learned potential proposed each route, and r²SCAN and HSE06 each relaxed its ends and its elastic band, unless a member's note says otherwise. The other hybrids are single points on HSE06's path, and the other functionals on r²SCAN's. Each member has its own lowest route, so the partner atoms can differ, as well as what the series changes. A route has a start and an end. Each is this route's own local minimum, with the reactants or the products side by side, and their lowest form can lie well under it. A site alone was relaxed once from the clean stack's structure, with no search for lower forms. Against 10 measured activation energies of H₂'s reaction with dangling bonds and of the H's loss, with zero-point terms, HSE06 was 0.35 eV off on average (16% of their size). That missed our marks, but beat predicting no change between like cases. The others' mean misses were: HISS 0.36 eV (17%), r²SCAN 0.39 eV (18%). At the Si and Ge of a channel, its barriers counted from H₂ in the gas were on average 0.33 eV too low (21%), and its energies to free an H atom 0.48 eV too high (18%). Some of the measured barriers count from H₂ dissolved in the oxide, which could move that first error by 0.1 eV (6%) either way. Those are all in Si, SiGe, SiC or SiO₂, and no other material's, passivant's or step's energy was checked."}], "members": [{"member": "H that leaves", "note": "The step is Si–H–Si → Si–Si + H on a nearby anion, in a cell of charge +1. In HSE06 and r²SCAN the program warned that an end may lie above its minimum, which would make the barrier from it too low. In HSE06 the path from the end has to climb at least 0.88 eV out of a well past the top, which is more than its barrier. So no rate is given that way. In HSE06 the path passes a well of at least 0.88 eV, so it is more than one step, and only one of its tops was climbed. In HSE06 the path dips at least 0.06 eV under its start on that side of the top, so the barrier from that dip is higher. In r²SCAN the path from the end has to climb at least 0.95 eV out of a well past the top, which is more than its barrier. So no rate is given that way. In r²SCAN the path passes a well of at least 0.95 eV, so it is more than one step, and only one of its tops was climbed. In r²SCAN the path dips at least 0.28 eV under its start on that side of the top, so the barrier from that dip is higher. In r²SCAN another route's end, with the products placed otherwise, lies 1.02 eV under this one's, so the barrier from there is that much higher.", "HSE06": 1.7, "HISS": 1.91, "r²SCAN": 1.68}, {"member": "HCl", "note": "The step is Si–Si + HCl → Si–Cl + H–Si.", "HSE06": 1.79, "HISS": 1.86, "r²SCAN": 1.62, "r²SCAN+rVV10": 1.6, "RPBE": 1.93}, {"member": "HF", "note": "The step is Si–Si + HF → Si–F + H–Si. In r²SCAN another route's start, with the reactants placed otherwise, lies 1.02 eV under this one's, so the barrier from there is that much higher.", "HSE06": 0.47, "HISS": 0.47, "r²SCAN": 0.33, "r²SCAN+rVV10": 0.34, "RPBE": 0.36}, {"member": "H₂", "note": "The step is Si–Si + H₂ → Si–H + H–Si.", "HSE06": 1.44, "HISS": 1.5, "r²SCAN": 1.4, "r²SCAN+rVV10": 1.4, "RPBE": 1.48}, {"member": "H₂O", "note": "The step is Si–Si + H₂O → Si–OH + H–Si. In HSE06 and r²SCAN the program warned that an end may lie above its minimum, which would make the barrier from it too low. In HSE06 the path from the start has to climb at least 1.65 eV out of a well past the top, which is more than its barrier. So no rate is given that way. In HSE06 the path passes a well of at least 1.65 eV, so it is more than one step, and only one of its tops was climbed. In HSE06 the path dips at least 0.69 eV under its start on that side of the top, so the barrier from that dip is higher. In HSE06 the path dips at least 1.65 eV under its end on that side of the top, so the barrier from that dip is higher. In r²SCAN the path from the start has to climb at least 1.63 eV out of a well past the top, which is more than its barrier. So no rate is given that way. In r²SCAN the path passes a well of at least 1.63 eV, so it is more than one step, and only one of its tops was climbed. In r²SCAN the path dips at least 0.80 eV under its start on that side of the top, so the barrier from that dip is higher. In r²SCAN the path dips at least 1.63 eV under its end on that side of the top, so the barrier from that dip is higher.", "HSE06": 0.53, "HISS": 0.6, "r²SCAN": 0.44, "r²SCAN+rVV10": 0.44, "RPBE": 0.53}, {"member": "H₂S", "note": "The step is Si–Si + H₂S → Si–SH + H–Si.", "HSE06": 2.25, "HISS": 2.43, "r²SCAN": 2.17, "r²SCAN+rVV10": 2.16, "RPBE": 2.27}, {"member": "NH₃", "note": "The step is Si–Si + NH₃ → Si–NH₂ + H–Si. In HSE06 and r²SCAN the program warned that an end may lie above its minimum, which would make the barrier from it too low. In HSE06 the path passes a well of at least 0.36 eV, so it is more than one step, and only one of its tops was climbed. In HSE06 the path dips at least 0.12 eV under its start on that side of the top, so the barrier from that dip is higher. In r²SCAN the path passes a well of at least 0.30 eV, so it is more than one step, and only one of its tops was climbed.", "HSE06": 2.07, "HISS": 2.23, "r²SCAN": 2.04, "r²SCAN+rVV10": 2.04, "RPBE": 2.06}], "agreement": {"margin": 0.05, "all methods": {"on_each_member's_sign": {"agree": 7, "disagree": 0}, "on_each_pair's_order": {"agree": 20, "disagree": 1}}, "HISS against HSE06": {"on_each_member's_sign": {"agree": 7, "disagree": 0}, "on_each_pair's_order": {"agree": 20, "disagree": 0, "too_close_to_tell": 1}, "mean_difference": 0.107, "mean_absolute_difference_as_percent_of_the_mean_size": 7.3, "mean_absolute_difference_in_changes_between_members_as_percent_of_their_mean_size": 10.9}, "r²SCAN against HSE06": {"on_each_member's_sign": {"agree": 7, "disagree": 0}, "on_each_pair's_order": {"agree": 20, "disagree": 1}, "mean_difference": -0.0814, "mean_absolute_difference_as_percent_of_the_mean_size": 5.6, "mean_absolute_difference_in_changes_between_members_as_percent_of_their_mean_size": 8.2}, "r²SCAN+rVV10 against HSE06": {"on_each_member's_sign": {"agree": 6, "disagree": 0}, "on_each_pair's_order": {"agree": 15, "disagree": 0}, "mean_difference": -0.095, "mean_absolute_difference_as_percent_of_the_mean_size": 6.7, "mean_absolute_difference_in_changes_between_members_as_percent_of_their_mean_size": 7.7}, "RPBE against HSE06": {"on_each_member's_sign": {"agree": 6, "disagree": 0}, "on_each_pair's_order": {"agree": 15, "disagree": 0}, "mean_difference": 0.0133, "mean_absolute_difference_as_percent_of_the_mean_size": 3.7, "mean_absolute_difference_in_changes_between_members_as_percent_of_their_mean_size": 10.2}}}, {"quantity": "the reverse barrier, in eV", "methods_and_checks": [{"for": ["H that leaves"], "about": "Plane-wave PAW DFT, with waves that fade out about a cutoff of 510 eV and end at 561, the one k-point (¼, ¼, ¼) and 0.01 eV of Gaussian smearing. A learned potential proposed each route, and r²SCAN and HSE06 each relaxed its ends and its elastic band, unless a member's note says otherwise. The other hybrids are single points on HSE06's path, and the other functionals on r²SCAN's. Each member has its own lowest route, so the partner atoms can differ, as well as what the series changes. A route has a start and an end. Each is this route's own local minimum, with the reactants or the products side by side, and their lowest form can lie well under it. Against 10 measured activation energies of H₂'s reaction with dangling bonds and of the H's loss, with zero-point terms, HSE06 was 0.35 eV off on average (16% of their size). That missed our marks, but beat predicting no change between like cases. The others' mean misses were: HISS 0.36 eV (17%), r²SCAN 0.39 eV (18%). At the Si and Ge of a channel, its barriers counted from H₂ in the gas were on average 0.33 eV too low (21%), and its energies to free an H atom 0.48 eV too high (18%). Some of the measured barriers count from H₂ dissolved in the oxide, which could move that first error by 0.1 eV (6%) either way. Those are all in Si, SiGe, SiC or SiO₂, and no other material's, passivant's or step's energy was checked."}, {"for": ["HCl", "HF", "H₂", "H₂O", "H₂S", "NH₃"], "about": "Plane-wave PAW DFT, with waves that fade out about a cutoff of 510 eV and end at 561, the one k-point (¼, ¼, ¼) and 0.01 eV of Gaussian smearing. A learned potential proposed each route, and r²SCAN and HSE06 each relaxed its ends and its elastic band, unless a member's note says otherwise. The other hybrids are single points on HSE06's path, and the other functionals on r²SCAN's. Each member has its own lowest route, so the partner atoms can differ, as well as what the series changes. A route has a start and an end. Each is this route's own local minimum, with the reactants or the products side by side, and their lowest form can lie well under it. A site alone was relaxed once from the clean stack's structure, with no search for lower forms. Against 10 measured activation energies of H₂'s reaction with dangling bonds and of the H's loss, with zero-point terms, HSE06 was 0.35 eV off on average (16% of their size). That missed our marks, but beat predicting no change between like cases. The others' mean misses were: HISS 0.36 eV (17%), r²SCAN 0.39 eV (18%). At the Si and Ge of a channel, its barriers counted from H₂ in the gas were on average 0.33 eV too low (21%), and its energies to free an H atom 0.48 eV too high (18%). Some of the measured barriers count from H₂ dissolved in the oxide, which could move that first error by 0.1 eV (6%) either way. Those are all in Si, SiGe, SiC or SiO₂, and no other material's, passivant's or step's energy was checked."}], "members": [{"member": "H that leaves", "note": "The step is Si–H–Si → Si–Si + H on a nearby anion, in a cell of charge +1. In HSE06 and r²SCAN the program warned that an end may lie above its minimum, which would make the barrier from it too low. In HSE06 the path from the end has to climb at least 0.88 eV out of a well past the top, which is more than its barrier. So no rate is given that way. In HSE06 the path passes a well of at least 0.88 eV, so it is more than one step, and only one of its tops was climbed. In HSE06 the path dips at least 0.06 eV under its start on that side of the top, so the barrier from that dip is higher. In r²SCAN the path from the end has to climb at least 0.95 eV out of a well past the top, which is more than its barrier. So no rate is given that way. In r²SCAN the path passes a well of at least 0.95 eV, so it is more than one step, and only one of its tops was climbed. In r²SCAN the path dips at least 0.28 eV under its start on that side of the top, so the barrier from that dip is higher. In r²SCAN another route's end, with the products placed otherwise, lies 1.02 eV under this one's, so the barrier from there is that much higher.", "HSE06": 0.52, "HISS": 0.63, "r²SCAN": 0.4}, {"member": "HCl", "note": "The step is Si–Si + HCl → Si–Cl + H–Si.", "HSE06": 1.73, "HISS": 1.94, "r²SCAN": 1.56, "r²SCAN+rVV10": 1.52, "RPBE": 1.45}, {"member": "HF", "note": "The step is Si–Si + HF → Si–F + H–Si. In r²SCAN another route's start, with the reactants placed otherwise, lies 1.02 eV under this one's, so the barrier from there is that much higher.", "HSE06": 2.77, "HISS": 3.09, "r²SCAN": 2.69, "r²SCAN+rVV10": 2.66, "RPBE": 2.31}, {"member": "H₂", "note": "The step is Si–Si + H₂ → Si–H + H–Si.", "HSE06": 2.29, "HISS": 2.54, "r²SCAN": 2.22, "r²SCAN+rVV10": 2.18, "RPBE": 2.07}, {"member": "H₂O", "note": "The step is Si–Si + H₂O → Si–OH + H–Si. In HSE06 and r²SCAN the program warned that an end may lie above its minimum, which would make the barrier from it too low. In HSE06 the path from the start has to climb at least 1.65 eV out of a well past the top, which is more than its barrier. So no rate is given that way. In HSE06 the path passes a well of at least 1.65 eV, so it is more than one step, and only one of its tops was climbed. In HSE06 the path dips at least 0.69 eV under its start on that side of the top, so the barrier from that dip is higher. In HSE06 the path dips at least 1.65 eV under its end on that side of the top, so the barrier from that dip is higher. In r²SCAN the path from the start has to climb at least 1.63 eV out of a well past the top, which is more than its barrier. So no rate is given that way. In r²SCAN the path passes a well of at least 1.63 eV, so it is more than one step, and only one of its tops was climbed. In r²SCAN the path dips at least 0.80 eV under its start on that side of the top, so the barrier from that dip is higher. In r²SCAN the path dips at least 1.63 eV under its end on that side of the top, so the barrier from that dip is higher.", "HSE06": 0.86, "HISS": 1.09, "r²SCAN": 0.85, "r²SCAN+rVV10": 0.81, "RPBE": 0.81}, {"member": "H₂S", "note": "The step is Si–Si + H₂S → Si–SH + H–Si.", "HSE06": 2.32, "HISS": 2.69, "r²SCAN": 2.22, "r²SCAN+rVV10": 2.19, "RPBE": 1.83}, {"member": "NH₃", "note": "The step is Si–Si + NH₃ → Si–NH₂ + H–Si. In HSE06 and r²SCAN the program warned that an end may lie above its minimum, which would make the barrier from it too low. In HSE06 the path passes a well of at least 0.36 eV, so it is more than one step, and only one of its tops was climbed. In HSE06 the path dips at least 0.12 eV under its start on that side of the top, so the barrier from that dip is higher. In r²SCAN the path passes a well of at least 0.30 eV, so it is more than one step, and only one of its tops was climbed.", "HSE06": 2.81, "HISS": 3.19, "r²SCAN": 2.74, "r²SCAN+rVV10": 2.71, "RPBE": 2.4}], "agreement": {"margin": 0.05, "all methods": {"on_each_member's_sign": {"agree": 7, "disagree": 0}, "on_each_pair's_order": {"agree": 19, "disagree": 1, "too_close_to_tell": 1}}, "HISS against HSE06": {"on_each_member's_sign": {"agree": 7, "disagree": 0}, "on_each_pair's_order": {"agree": 19, "disagree": 0, "too_close_to_tell": 2}, "mean_difference": 0.267, "mean_absolute_difference_as_percent_of_the_mean_size": 14.1, "mean_absolute_difference_in_changes_between_members_as_percent_of_their_mean_size": 10.8}, "r²SCAN against HSE06": {"on_each_member's_sign": {"agree": 7, "disagree": 0}, "on_each_pair's_order": {"agree": 19, "disagree": 0, "too_close_to_tell": 2}, "mean_difference": -0.0886, "mean_absolute_difference_as_percent_of_the_mean_size": 4.7, "mean_absolute_difference_in_changes_between_members_as_percent_of_their_mean_size": 5.4}, "r²SCAN+rVV10 against HSE06": {"on_each_member's_sign": {"agree": 6, "disagree": 0}, "on_each_pair's_order": {"agree": 13, "disagree": 0, "too_close_to_tell": 2}, "mean_difference": -0.118, "mean_absolute_difference_as_percent_of_the_mean_size": 5.6, "mean_absolute_difference_in_changes_between_members_as_percent_of_their_mean_size": 6.9}, "RPBE against HSE06": {"on_each_member's_sign": {"agree": 6, "disagree": 0}, "on_each_pair's_order": {"agree": 13, "disagree": 0, "too_close_to_tell": 2}, "mean_difference": -0.318, "mean_absolute_difference_as_percent_of_the_mean_size": 14.9, "mean_absolute_difference_in_changes_between_members_as_percent_of_their_mean_size": 23.6}}}, {"quantity": "the reaction energy, in eV", "methods_and_checks": [{"for": ["H that leaves"], "about": "Plane-wave PAW DFT, with waves that fade out about a cutoff of 510 eV and end at 561, the one k-point (¼, ¼, ¼) and 0.01 eV of Gaussian smearing. A learned potential proposed each route, and r²SCAN and HSE06 each relaxed its ends and its elastic band, unless a member's note says otherwise. The other hybrids are single points on HSE06's path, and the other functionals on r²SCAN's. Each member has its own lowest route, so the partner atoms can differ, as well as what the series changes. A route has a start and an end. Each is this route's own local minimum, with the reactants or the products side by side, and their lowest form can lie well under it. Against 10 measured activation energies of H₂'s reaction with dangling bonds and of the H's loss, with zero-point terms, HSE06 was 0.35 eV off on average (16% of their size). That missed our marks, but beat predicting no change between like cases. The others' mean misses were: HISS 0.36 eV (17%), r²SCAN 0.39 eV (18%). At the Si and Ge of a channel, its barriers counted from H₂ in the gas were on average 0.33 eV too low (21%), and its energies to free an H atom 0.48 eV too high (18%). Some of the measured barriers count from H₂ dissolved in the oxide, which could move that first error by 0.1 eV (6%) either way. Those are all in Si, SiGe, SiC or SiO₂, and no other material's, passivant's or step's energy was checked."}, {"for": ["HCl", "HF", "H₂", "H₂O", "H₂S", "NH₃"], "about": "Plane-wave PAW DFT, with waves that fade out about a cutoff of 510 eV and end at 561, the one k-point (¼, ¼, ¼) and 0.01 eV of Gaussian smearing. A learned potential proposed each route, and r²SCAN and HSE06 each relaxed its ends and its elastic band, unless a member's note says otherwise. The other hybrids are single points on HSE06's path, and the other functionals on r²SCAN's. Each member has its own lowest route, so the partner atoms can differ, as well as what the series changes. A route has a start and an end. Each is this route's own local minimum, with the reactants or the products side by side, and their lowest form can lie well under it. A site alone was relaxed once from the clean stack's structure, with no search for lower forms. Against 10 measured activation energies of H₂'s reaction with dangling bonds and of the H's loss, with zero-point terms, HSE06 was 0.35 eV off on average (16% of their size). That missed our marks, but beat predicting no change between like cases. The others' mean misses were: HISS 0.36 eV (17%), r²SCAN 0.39 eV (18%). At the Si and Ge of a channel, its barriers counted from H₂ in the gas were on average 0.33 eV too low (21%), and its energies to free an H atom 0.48 eV too high (18%). Some of the measured barriers count from H₂ dissolved in the oxide, which could move that first error by 0.1 eV (6%) either way. Those are all in Si, SiGe, SiC or SiO₂, and no other material's, passivant's or step's energy was checked."}], "members": [{"member": "H that leaves", "note": "The step is Si–H–Si → Si–Si + H on a nearby anion, in a cell of charge +1. In HSE06 and r²SCAN the program warned that an end may lie above its minimum, which would make the barrier from it too low. In HSE06 the path from the end has to climb at least 0.88 eV out of a well past the top, which is more than its barrier. So no rate is given that way. In HSE06 the path passes a well of at least 0.88 eV, so it is more than one step, and only one of its tops was climbed. In HSE06 the path dips at least 0.06 eV under its start on that side of the top, so the barrier from that dip is higher. In r²SCAN the path from the end has to climb at least 0.95 eV out of a well past the top, which is more than its barrier. So no rate is given that way. In r²SCAN the path passes a well of at least 0.95 eV, so it is more than one step, and only one of its tops was climbed. In r²SCAN the path dips at least 0.28 eV under its start on that side of the top, so the barrier from that dip is higher. In r²SCAN another route's end, with the products placed otherwise, lies 1.02 eV under this one's, so the barrier from there is that much higher.", "HSE06": 1.18, "HISS": 1.28, "r²SCAN": 1.28}, {"member": "HCl", "note": "The step is Si–Si + HCl → Si–Cl + H–Si.", "HSE06": 0.06, "HISS": -0.09, "r²SCAN": 0.06, "r²SCAN+rVV10": 0.08, "RPBE": 0.48}, {"member": "HF", "note": "The step is Si–Si + HF → Si–F + H–Si. In r²SCAN another route's start, with the reactants placed otherwise, lies 1.02 eV under this one's, so the barrier from there is that much higher.", "HSE06": -2.3, "HISS": -2.62, "r²SCAN": -2.36, "r²SCAN+rVV10": -2.31, "RPBE": -1.95}, {"member": "H₂", "note": "The step is Si–Si + H₂ → Si–H + H–Si.", "HSE06": -0.86, "HISS": -1.05, "r²SCAN": -0.82, "r²SCAN+rVV10": -0.78, "RPBE": -0.59}, {"member": "H₂O", "note": "The step is Si–Si + H₂O → Si–OH + H–Si. In HSE06 and r²SCAN the program warned that an end may lie above its minimum, which would make the barrier from it too low. In HSE06 the path from the start has to climb at least 1.65 eV out of a well past the top, which is more than its barrier. So no rate is given that way. In HSE06 the path passes a well of at least 1.65 eV, so it is more than one step, and only one of its tops was climbed. In HSE06 the path dips at least 0.69 eV under its start on that side of the top, so the barrier from that dip is higher. In HSE06 the path dips at least 1.65 eV under its end on that side of the top, so the barrier from that dip is higher. In r²SCAN the path from the start has to climb at least 1.63 eV out of a well past the top, which is more than its barrier. So no rate is given that way. In r²SCAN the path passes a well of at least 1.63 eV, so it is more than one step, and only one of its tops was climbed. In r²SCAN the path dips at least 0.80 eV under its start on that side of the top, so the barrier from that dip is higher. In r²SCAN the path dips at least 1.63 eV under its end on that side of the top, so the barrier from that dip is higher.", "HSE06": -0.33, "HISS": -0.49, "r²SCAN": -0.41, "r²SCAN+rVV10": -0.37, "RPBE": -0.27}, {"member": "H₂S", "note": "The step is Si–Si + H₂S → Si–SH + H–Si.", "HSE06": -0.07, "HISS": -0.26, "r²SCAN": -0.05, "r²SCAN+rVV10": -0.03, "RPBE": 0.43}, {"member": "NH₃", "note": "The step is Si–Si + NH₃ → Si–NH₂ + H–Si. In HSE06 and r²SCAN the program warned that an end may lie above its minimum, which would make the barrier from it too low. In HSE06 the path passes a well of at least 0.36 eV, so it is more than one step, and only one of its tops was climbed. In HSE06 the path dips at least 0.12 eV under its start on that side of the top, so the barrier from that dip is higher. In r²SCAN the path passes a well of at least 0.30 eV, so it is more than one step, and only one of its tops was climbed.", "HSE06": -0.74, "HISS": -0.96, "r²SCAN": -0.7, "r²SCAN+rVV10": -0.66, "RPBE": -0.34}], "agreement": {"margin": 0.05, "all methods": {"on_each_member's_sign": {"agree": 5, "disagree": 2}, "on_each_pair's_order": {"agree": 20, "disagree": 0, "too_close_to_tell": 1}}, "HISS against HSE06": {"on_each_member's_sign": {"agree": 6, "disagree": 1}, "on_each_pair's_order": {"agree": 21, "disagree": 0}, "mean_difference": -0.161, "mean_absolute_difference_as_percent_of_the_mean_size": 24.0, "mean_absolute_difference_in_changes_between_members_as_percent_of_their_mean_size": 11.0}, "r²SCAN against HSE06": {"on_each_member's_sign": {"agree": 6, "disagree": 0, "too_close_to_tell": 1}, "on_each_pair's_order": {"agree": 21, "disagree": 0}, "mean_difference": 0.00857, "mean_absolute_difference_as_percent_of_the_mean_size": 6.1, "mean_absolute_difference_in_changes_between_members_as_percent_of_their_mean_size": 6.0}, "r²SCAN+rVV10 against HSE06": {"on_each_member's_sign": {"agree": 5, "disagree": 0, "too_close_to_tell": 1}, "on_each_pair's_order": {"agree": 15, "disagree": 0}, "mean_difference": 0.0283, "mean_absolute_difference_as_percent_of_the_mean_size": 6.2, "mean_absolute_difference_in_changes_between_members_as_percent_of_their_mean_size": 6.1}, "RPBE against HSE06": {"on_each_member's_sign": {"agree": 5, "disagree": 1}, "on_each_pair's_order": {"agree": 14, "disagree": 0, "too_close_to_tell": 1}, "mean_difference": 0.333, "mean_absolute_difference_as_percent_of_the_mean_size": 45.9, "mean_absolute_difference_in_changes_between_members_as_percent_of_their_mean_size": 18.5}}}, {"quantity": "the top's height over the separated reactants, with the site neutral, any molecule in the gas and any carrier at the band edge of Si, in eV", "methods_and_checks": ["Plane-wave PAW DFT, with waves that fade out about a cutoff of 510 eV and end at 561, the one k-point (¼, ¼, ¼) and 0.01 eV of Gaussian smearing. A learned potential proposed each route, and r²SCAN and HSE06 each relaxed its ends and its elastic band, unless a member's note says otherwise. The other hybrids are single points on HSE06's path, and the other functionals on r²SCAN's. Each member has its own lowest route, so the partner atoms can differ, as well as what the series changes. A route has a start and an end. Each is this route's own local minimum, with the reactants or the products side by side, and their lowest form can lie well under it. A site alone was relaxed once from the clean stack's structure, with no search for lower forms. Against 10 measured activation energies of H₂'s reaction with dangling bonds and of the H's loss, with zero-point terms, HSE06 was 0.35 eV off on average (16% of their size). That missed our marks, but beat predicting no change between like cases. The others' mean misses were: HISS 0.36 eV (17%), r²SCAN 0.39 eV (18%). At the Si and Ge of a channel, its barriers counted from H₂ in the gas were on average 0.33 eV too low (21%), and its energies to free an H atom 0.48 eV too high (18%). Some of the measured barriers count from H₂ dissolved in the oxide, which could move that first error by 0.1 eV (6%) either way. Those are all in Si, SiGe, SiC or SiO₂, and no other material's, passivant's or step's energy was checked."], "members": [{"member": "HCl", "note": "The step is Si–Si + HCl → Si–Cl + H–Si.", "HSE06": 1.82, "HISS": 1.83, "r²SCAN": 1.46, "r²SCAN+rVV10": 1.17, "RPBE": 2.29}, {"member": "HF", "note": "The step is Si–Si + HF → Si–F + H–Si. In r²SCAN another route's start, with the reactants placed otherwise, lies 1.02 eV under this one's, so the barrier from there is that much higher.", "HSE06": 1.39, "HISS": 1.43, "r²SCAN": 1.1, "r²SCAN+rVV10": 0.95, "RPBE": 1.61}, {"member": "H₂", "note": "The step is Si–Si + H₂ → Si–H + H–Si.", "HSE06": 2.02, "HISS": 2.05, "r²SCAN": 1.96, "r²SCAN+rVV10": 1.88, "RPBE": 2.34}, {"member": "H₂O", "note": "The step is Si–Si + H₂O → Si–OH + H–Si. In HSE06 and r²SCAN the program warned that an end may lie above its minimum, which would make the barrier from it too low. In HSE06 the path from the start has to climb at least 1.65 eV out of a well past the top, which is more than its barrier. So no rate is given that way. In HSE06 the path passes a well of at least 1.65 eV, so it is more than one step, and only one of its tops was climbed. In HSE06 the path dips at least 0.69 eV under its start on that side of the top, so the barrier from that dip is higher. In HSE06 the path dips at least 1.65 eV under its end on that side of the top, so the barrier from that dip is higher. In r²SCAN the path from the start has to climb at least 1.63 eV out of a well past the top, which is more than its barrier. So no rate is given that way. In r²SCAN the path passes a well of at least 1.63 eV, so it is more than one step, and only one of its tops was climbed. In r²SCAN the path dips at least 0.80 eV under its start on that side of the top, so the barrier from that dip is higher. In r²SCAN the path dips at least 1.63 eV under its end on that side of the top, so the barrier from that dip is higher.", "HSE06": 1.77, "HISS": 1.84, "r²SCAN": 1.51, "r²SCAN+rVV10": 1.29, "RPBE": 2.25}, {"member": "H₂S", "note": "The step is Si–Si + H₂S → Si–SH + H–Si.", "HSE06": 2.41, "HISS": 2.52, "r²SCAN": 2.1, "r²SCAN+rVV10": 1.77, "RPBE": 2.85}, {"member": "NH₃", "note": "The step is Si–Si + NH₃ → Si–NH₂ + H–Si. In HSE06 and r²SCAN the program warned that an end may lie above its minimum, which would make the barrier from it too low. In HSE06 the path passes a well of at least 0.36 eV, so it is more than one step, and only one of its tops was climbed. In HSE06 the path dips at least 0.12 eV under its start on that side of the top, so the barrier from that dip is higher. In r²SCAN the path passes a well of at least 0.30 eV, so it is more than one step, and only one of its tops was climbed.", "HSE06": 2.09, "HISS": 2.18, "r²SCAN": 1.83, "r²SCAN+rVV10": 1.58, "RPBE": 2.5}], "agreement": {"margin": 0.05, "all methods": {"on_each_member's_sign": {"agree": 6, "disagree": 0}, "on_each_pair's_order": {"agree": 11, "disagree": 2, "too_close_to_tell": 2}}, "HISS against HSE06": {"on_each_member's_sign": {"agree": 6, "disagree": 0}, "on_each_pair's_order": {"agree": 14, "disagree": 0, "too_close_to_tell": 1}, "mean_difference": 0.0583, "mean_absolute_difference_as_percent_of_the_mean_size": 3.0, "mean_absolute_difference_in_changes_between_members_as_percent_of_their_mean_size": 11.3}, "r²SCAN against HSE06": {"on_each_member's_sign": {"agree": 6, "disagree": 0}, "on_each_pair's_order": {"agree": 13, "disagree": 1, "too_close_to_tell": 1}, "mean_difference": -0.257, "mean_absolute_difference_as_percent_of_the_mean_size": 13.4, "mean_absolute_difference_in_changes_between_members_as_percent_of_their_mean_size": 26.8}, "r²SCAN+rVV10 against HSE06": {"on_each_member's_sign": {"agree": 6, "disagree": 0}, "on_each_pair's_order": {"agree": 12, "disagree": 2, "too_close_to_tell": 1}, "mean_difference": -0.477, "mean_absolute_difference_as_percent_of_the_mean_size": 24.9, "mean_absolute_difference_in_changes_between_members_as_percent_of_their_mean_size": 50.8}, "RPBE against HSE06": {"on_each_member's_sign": {"agree": 6, "disagree": 0}, "on_each_pair's_order": {"agree": 13, "disagree": 0, "too_close_to_tell": 2}, "mean_difference": 0.39, "mean_absolute_difference_as_percent_of_the_mean_size": 20.3, "mean_absolute_difference_in_changes_between_members_as_percent_of_their_mean_size": 28.4}}}]}